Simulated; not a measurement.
{"step": "SiIN(CH3)2* → SiN(CH3)2* + I*", "face": "C54-TiSi₂(111)", "about": "Part of a network of reactions for the thermal atomic layer deposition of TiSi2 on itself. The slab was cut from the crystal at rev-vdW-DF2's lattice (a = 4.805, b = 8.267, c = 8.541 Å), and is 6.9 Å thick, with its lowest 42% of atoms held and Si outermost. In rev-vdW-DF2 it had the lowest surface energy of 26 endings of 9 low-index faces that aren't polar, each in its smallest cell, at chemical potentials midway between those of the film's equilibria with its two neighbouring solids. In rev-vdW-DF2's tests of this slab with Cl, CO and an adatom, a finer k-mesh than the energies' moved an energy of adsorption by up to 0.01 eV (1.1%), a wider cell (where the site was the same) by 0.006 eV (0.5%), and more held layers by 0.04 eV (3.5%), where the percentages are of those energies' mean size. The film is taken to be this form of the crystal, though it may grow in another, or be amorphous.", "method": "Plane-wave PAW DFT in our DFT code. rev-vdW-DF2 made the structures and vibrations, from starts that learned potentials proposed, and r²SCAN+rVV10, optB88-vdW and RPBE are single points on those structures. optB88-vdW is close kin to rev-vdW-DF2, so their agreement shows little, and RPBE has no dispersion, so it binds large fragments too weakly. A star marks what is adsorbed. Each fragment is alone in its cell on a clean face, where a film that grows is crowded and rough. Energies are electronic, with no zero-point energy unless they say so. The slab is Ti24Si48, with its lowest 30 atoms held, in a cell of 1.36 nm² by 25 Å, with a dipole correction. Its k-mesh is 2×2 shifted for structures and 3×3 for energies, which are extrapolated from a Gaussian smearing of 0.2 eV. Each energy had a search for lower electronic states. rev-vdW-DF2's also tested for a magnet, and the other methods have spin only where it found one. Wavenumbers are with the slab held still, so by the reduced mass the stretch of a bond to one of its atoms is too low, by up to about half where that atom is much the lighter. Reactants and products are each at their lowest found, and apart, from runs that aren't among those timed here. Atoms count as bonded within 1.22 times the sum of their covalent radii plus 0.1 Å, and hollows of different stacking aren't told apart.", "search": "The learned potential PET-MAD began 18 scans and 40 guesses with the bonds half made, and refined the lowest, which it also tried at 24 other places. Another learned potential climbed from 32 copies of the lowest tops. DFT tried 4 of the lowest paths, and a lower one may exist. Moves between sites and conformers are taken to be faster than the step. One calculator jumped between all these structures, which is the likely cause of any warning on its trajectory's energy.", "known_errors": ["Against 15 barriers of small molecules on Ru, Rh, Ir and NiAl, derived from measurements (three are those of functionals that match molecular beams, one of them RPBE), the mean absolute error was 0.41 eV (46% of the mean size) in rev-vdW-DF2, 0.50 (55%) in r²SCAN+rVV10, 0.35 (39%) in optB88-vdW and 0.16 (18%) in RPBE. On average rev-vdW-DF2 put the 7 from the gas 0.56 eV (77%) too low, the 5 splittings on the surface 0.29 eV (31%) too low and the 3 recombinations 0.28 eV (22%) too high. In rev-vdW-DF2, 29 differences between them of over 0.2 eV (0.87 on average) were 58% off, and 86% had the right sign. So rev-vdW-DF2 missed our pass mark (0.2 eV and 25%, with differences under 50% off and 85% right in sign). RPBE met it. Trends between faces are barely tested. No measured case had a halogen, a precursor or a large ligand, or was on Mo or a silicide.", "A random 162 steps were searched again on PET-MAD alone, about three times as hard and from another seed. In rev-vdW-DF2 its top was over 0.1 eV lower (about 14% of a typical barrier) in 24, and that much higher in 11. Only 10 of the lower ones were converged saddles that lead to the products, and those were at most 0.5 eV lower.", "As a test of the program alone, VASP made r²SCAN+rVV10 single points on the same structures for 1099 steps of smaller fragments without spin. Its barriers differed from our DFT code's by a mean 0.004 eV (0.6% of their mean size), and by at most 0.03."], "outcome": "The top is a saddle that was converged on DFT's forces, with a negative curvature along its mode. DFT relaxations from its two sides gave the structures before and after it. Those could stop at 0.05 eV/Å, so either may be a shelf and no true minimum.", "top_above_the_reactants_eV": {"rev-vdW-DF2": 0.43, "r²SCAN+rVV10": 0.48, "optB88-vdW": 0.39, "RPBE": 0.25, "range": "0.23 eV, 59% of their mean size (0.09 eV without RPBE)"}, "reaction_energy_eV": {"rev-vdW-DF2": 0.09, "r²SCAN+rVV10": 0.16, "optB88-vdW": 0.17, "RPBE": 0.07, "range": "0.10 eV, 82% of their mean size (0.08 eV without RPBE)", "signs": "agree"}, "rates": {"about": "By transition-state theory, at kT/h over the highest in free energy of the top and the two sides, with no tunnelling, diffusion or count of equivalent paths. Where two fragments meet, a constant is per site, and is to be multiplied by both coverages. The adsorbate's atoms vibrate harmonically on a rigid slab, with imaginary modes and those under 50 cm⁻¹ raised to that, which understates the entropy of what is loosely bound.", "°C": [200, 300, 400], "forward": {"rev-vdW-DF2_zero_point_change_to_the_top_eV": -0.03, "rev-vdW-DF2_prefactor_over_the_top_at_300_°C_per_s": "3.9e+13", "log10_rate_constant_per_s": {"rev-vdW-DF2": [9.2, 10.0, 10.6], "r²SCAN+rVV10": [8.7, 9.6, 10.2], "optB88-vdW": [9.6, 10.4, 10.9], "RPBE": [11.2, 11.6, 12.0], "range": [2.5, 2.0, 1.8], "range_without_RPBE": [0.9, 0.8, 0.7]}}, "backward": {"rev-vdW-DF2_zero_point_change_to_the_top_eV": 0.0, "rev-vdW-DF2_prefactor_over_the_top_at_300_°C_per_s": "2.8e+12", "log10_rate_constant_per_s": {"rev-vdW-DF2": [8.8, 9.4, 9.9], "r²SCAN+rVV10": [9.0, 9.6, 10.0], "optB88-vdW": [10.0, 10.5, 10.8], "RPBE": [10.5, 10.8, 11.1], "range": [1.7, 1.4, 1.2], "range_without_RPBE": [1.2, 1.1, 0.9]}}}, "in_rev-vdW-DF2": {"apart": {"SiIN(CH3)2*": "N to 1 Si; Si to 2 Si and 1 Ti", "SiN(CH3)2*": "Si to 3 Si and 2 Ti", "I*": "I to 1 Si and 1 Ti"}, "along_the_path": {"before": {"eV_against_the_top_on_the_structures_mesh": -0.43, "parting_Si10–I11_Å": 2.5, "bonded": "N to 1 Si; Si to 2 Si and 1 Ti"}, "top": {"eV_against_the_top_on_the_structures_mesh": 0.0, "parting_Si10–I11_Å": 3.34, "bonded": "Si to 2 Si and 1 Ti; I to 1 Si"}, "after": {"eV_against_the_top_on_the_structures_mesh": -0.05, "parting_Si10–I11_Å": 4.23, "bonded": "Si to 2 Si and 1 Ti; I to 1 Si"}}, "at_the_top": {"bonds_to_the_slab_Å": {"Si10–Ti(s)": [2.41], "Si10–Si(s)": [2.42, 2.69], "I11–Si(s)": [2.65]}, "own_bonds_Å": {"C1–N5": 1.46, "N5–C6": 1.46, "N5–Si10": 1.7}, "bader_charge_e": -0.36, "bader_charges_e": {"C1": 0.34, "N5": -1.47, "C6": 0.34, "Si10": 0.79, "I11": -0.47}, "work_function_eV": {"clean": 4.68, "with_it": 4.33}, "d_band_centre_of_the_bonded_atoms_when_clean_eV": 1.13, "largest_move_of_a_slab_atom_Å": 0.27, "wavenumbers_cm-1": "24i 23 30 58 73 79 109 149 173 184 195 295 305 388 692 981 1045 1069 1119 1147 1272 1394 1416 1420 1428 1437 1461 2902 2906 2952 2959 3007 3019", "structure_Å": "C1 0.00 0.00 3.48; H2 -0.68 0.69 2.96; H3 0.93 0.54 3.73; H4 -0.48 -0.32 4.42; N5 0.30 -1.16 2.65; C6 1.13 -2.16 3.31; H7 0.65 -2.50 4.24; H8 2.12 -1.72 3.55; H9 1.28 -3.03 2.65; Si10 -0.50 -1.44 1.17; I11 -2.47 -3.68 2.67; Ti(s) -1.55 -1.18 -0.98; Si(s) 0.45 -2.78 -0.59; Si(s) -0.31 1.00 0.03; Si(s) -3.02 -2.97 0.18"}}, "run_times": ["a search for a fragment's poses with the learned potential PET-MAD (83 atoms): 475 s on 16 vCPUs (AMD EPYC).", "a search for a step's saddles with the learned potential PET-MAD (83 atoms): 516 s on 16 vCPUs (AMD EPYC).", "rev-vdW-DF2 search for a saddle and its ends in our DFT code, with the learned potential PET-MAD choosing the steps, 2 runs (83 atoms): 544 to 1,066 s each on 16 vCPUs (AMD EPYC).", "rev-vdW-DF2 relaxation of a slab in our DFT code (72 atoms): 25 s on 16 vCPUs (AMD EPYC).", "rev-vdW-DF2 single point on a slab in our DFT code, with a search for lower electronic states, 3 runs (72 to 83 atoms): 14 to 363 s each on 16 vCPUs (AMD EPYC).", "r²SCAN+rVV10 single point on a slab in our DFT code, with a search for lower electronic states, 2 runs (72 to 83 atoms): 85 to 145 s each on 16 vCPUs (AMD EPYC).", "optB88-vdW single point on a slab in our DFT code, with a search for lower electronic states, 2 runs (72 to 83 atoms): 27 to 56 s each on 16 vCPUs (AMD EPYC).", "RPBE single point on a slab in our DFT code, with a search for lower electronic states, 2 runs (72 to 83 atoms): 19 to 55 s each on 16 vCPUs (AMD EPYC).", "searches for saddles and their ends with a learned potential, and not DFT (83 atoms): 34 s on one shared H100.", "rev-vdW-DF2 force constants of an adsorbate by finite differences in our DFT code, 2 runs (83 atoms): 536 to 630 s each on 16 vCPUs (AMD EPYC)."]}